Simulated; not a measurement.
{"material": "amorphous Ge₂₁Sn₉Se₆₅Te₅", "family": "infrared chalcogenide glasses", "design": {"base": "Se", "second": "Ge", "second_percent": 21, "third": "Te", "third_percent": 5, "fourth": "Sn", "fourth_percent": 9}, "nominal_atomic_percent": {"Ge": 21.0, "Se": 65.0, "Sn": 9.0, "Te": 5.0}, "method": "One cell of this glass, which learned potentials quenched from the melt and DFT then relaxed. One cell's values scatter about the glass's. The melts were cooled under a load, which was chosen to bring six trial glasses near their measured densities. So fast a quench leaves more disorder than a real glass has, and the composition may really crystallise or unmix. VASP then calculated the cells in r²SCAN+rVV10 at one k-point, without spin. A cell counts as relaxed if no force is over 0.15 eV/Å. A learned potential proposes how the ions follow a strain or a field, and directions in which it slides are pinned. That can leave one cell's modulus a fifth too high. The moduli are Voigt's averages, an upper bound. Neighbours are counted within 0.4 Å of the sum of their covalent radii but not across four-membered rings, and their means are over the atoms. The mean bond length averages each kind of bond's median. The formation energy is from the elements' crystals and molecules, whose runs had their own cutoff and k-meshes, with no correction. The electrons' responses are plain r²SCAN's. The spectrum is of independent electrons on a finer mesh, with the empty bands raised by HSE06's shift. Tauc's line is fitted where α is 100,000 to 400,000 per cm. The index is at 1550 nm, from that spectrum alone. The index leaves out the defects' absorption, below the Tauc gap or under 0.25 eV in r²SCAN. A nearly gapless cell's index can be a fifth from the others'.", "check_against_measurements": {"summary": "Against measurements on chalcogenide films and glasses, this method's mean error, and its root-mean-square error in a change, were: density 3% low and 4% (32 cases, and 1 with no value); Young's modulus 14% low and 20% (32 cases); index 7% high and 11% (18 cases); dielectric constant κ 4% high and 24% (8 cases, and 2 with no value); Tauc gap 22% low and 29% (27 cases). Over amorphous materials of all sorts, they were 1% high and 2% for 50 bond lengths, and 1% high and 13% for 53 coordination numbers. Between like materials the Tauc gap did no better than predicting no change. There were too few cases to judge dielectric constant κ. No formation energy or thermal conductivity was compared.", "properties": {"density": {"bar": "met", "least_change_taken_as_resolved": "10%"}, "Young's modulus": {"bar": "missed, with an error in a change of 20%, against a bar of 13% and 44% for predicting no change", "least_change_taken_as_resolved": "22%"}, "refractive index": {"bar": "missed, with an error in a change of 11%, against a bar of 3.5% and 22% for predicting no change", "least_change_taken_as_resolved": "13%"}, "mean bond length": {"bar": "missed, with an error in a change of 2.7% among films, against a bar of 2% and 22% for predicting no change", "least_change_taken_as_resolved": "4%"}, "mean coordination number": {"bar": "missed, with an error in a change of 13% (15% among films), against a bar of 10% and 69% for predicting no change", "least_change_taken_as_resolved": "17%"}}, "failed": {"Tauc gap, between like materials": "an error in a change of 29%, against a bar of 9% and 24% for predicting no change"}}, "atoms_in_the_cell": {"Ge": 21, "Se": 65, "Sn": 9, "Te": 5}, "density_g_per_cm3": 4.509, "youngs_modulus_gpa": 15.441, "mean_coordination": 2.64, "mean_bond_length_angstrom": 2.448, "formation_energy_ev_per_atom": -0.201, "refractive_index": 2.641, "tauc_gap_ev": 1.415, "bulk_modulus_gpa": 13.019, "shear_modulus_gpa": 5.928, "hse06_gap_between_levels_at_gamma_ev": 1.428, "failures": ["It gave no response to a field. Its Born charges missed their sum rule by over 0.1 e an atom, as a stalled run's can, and it is left out."], "structure_from_the_learned_potential": {"cubic_cell_side_angstrom": 14.538, "positions_angstrom": {"Ge": [[7.753, 4.897, 4.009], [11.533, 14.209, 5.449], [10.599, 7.868, 11.403], [1.549, 6.56, 8.922], [3.668, 8.889, 0.295], [7.38, 1.13, 9.317], [11.66, 13.147, 1.866], [10.133, 1.182, 14.314], [8.75, 3.03, 1.801], [10.217, 0.196, 8.591], [2.997, 5.49, 13.548], [3.606, 0.092, 8.967], [3.123, 13.928, 12.696], [8.803, 8.184, 5.318], [2.873, 9.307, 7.583], [12.962, 6.495, 2.847], [0.299, 14.065, 3.286], [12.501, 2.73, 7.627], [6.42, 10.095, 12.696], [4.307, 4.094, 4.142], [4.921, 12.211, 0.909]], "Se": [[5.617, 13.713, 2.638], [14.284, 7.086, 7.493], [10.225, 13.287, 14.526], [1.992, 4.906, 3.944], [1.418, 1.576, 3.093], [2.74, 12.635, 0.075], [1.973, 3.351, 13.807], [12.368, 1.002, 9.214], [3.29, 5.6, 7.62], [11.056, 2.529, 1.489], [9.657, 5.764, 11.927], [0.928, 0.211, 12.294], [1.11, 5.165, 10.797], [1.868, 12.318, 3.208], [10.151, 13.732, 3.581], [4.207, 9.234, 12.58], [9.199, 5.852, 5.648], [4.495, 2.175, 5.495], [3.337, 7.457, 6.163], [2.949, 2.291, 9.611], [10.154, 8.391, 9.116], [11.105, 7.335, 1.698], [14.186, 5.436, 1.1], [1.317, 6.84, 12.534], [11.339, 4.643, 8.379], [10.951, 9.207, 5.416], [13.704, 12.34, 8.975], [1.865, 14.275, 7.387], [8.829, 14.103, 10.415], [12.79, 11.086, 2.074], [5.023, 0.75, 12.861], [7.726, 8.388, 13.616], [8.581, 10.499, 2.505], [8.768, 1.741, 7.499], [2.385, 8.608, 9.762], [6.599, 12.26, 13.756], [0.294, 3.04, 7.3], [1.043, 10.326, 6.505], [6.952, 10.749, 10.49], [7.06, 3.089, 10.603], [12.472, 4.937, 4.547], [6.068, 6.692, 9.556], [13.516, 14.505, 1.384], [4.678, 3.259, 1.958], [4.86, 11.668, 5.695], [5.712, 5.871, 4.741], [1.345, 9.043, 0.464], [8.168, 5.316, 1.718], [8.044, 2.548, 4.02], [11.447, 2.038, 5.563], [10.518, 12.881, 7.154], [4.85, 10.068, 1.966], [4.929, 5.028, 12.292], [11.003, 1.563, 12.128], [3.979, 6.53, 0.995], [14.378, 8.11, 3.85], [0.423, 10.479, 12.305], [12.9, 7.404, 11.13], [13.734, 13.365, 5.288], [3.457, 12.681, 10.594], [7.685, 8.432, 3.197], [5.752, 14.406, 8.078], [7.838, 1.73, 0.052], [7.193, 9.269, 6.651], [4.614, 10.901, 7.917]], "Sn": [[3.755, 2.796, 12.007], [3.944, 1.105, 3.186], [11.915, 5.029, 10.896], [2.408, 12.314, 5.733], [1.395, 6.996, 2.097], [10.927, 9.572, 2.891], [7.654, 8.652, 9.103], [0.128, 5.158, 5.856], [0.786, 12.56, 10.906]], "Te": [[11.692, 11.531, 10.405], [7.327, 4.717, 8.556], [9.974, 9.639, 13.232], [13.021, 3.073, 12.538], [12.748, 11.652, 12.959]]}}, "structure_relaxed_by_dft": {"cubic_cell_side_angstrom": 14.55, "positions_angstrom": {"Ge": [[7.747, 4.936, 4.323], [11.553, 14.385, 5.46], [10.526, 7.627, 11.714], [1.204, 6.41, 8.915], [3.694, 8.837, 0.047], [7.406, 1.159, 9.407], [11.603, 13.196, 1.836], [10.051, 1.322, 14.425], [8.8, 3.165, 2.012], [10.302, 0.251, 8.674], [3.031, 5.634, 13.416], [3.662, 14.549, 8.925], [3.157, 14.107, 12.64], [8.825, 8.353, 5.458], [2.593, 9.207, 7.628], [13.127, 6.576, 2.728], [0.307, 14.036, 3.234], [12.6, 2.721, 7.799], [6.346, 10.144, 12.641], [4.263, 3.974, 4.377], [4.843, 12.244, 0.852]], "Se": [[5.615, 13.586, 2.696], [14.127, 6.964, 7.289], [10.136, 13.435, 0.011], [1.982, 4.713, 3.948], [1.547, 1.454, 2.931], [2.707, 12.892, 0.047], [2.15, 3.437, 13.751], [12.505, 0.904, 9.299], [3.132, 5.574, 7.753], [11.078, 2.62, 1.571], [9.882, 5.438, 12.172], [0.983, 0.419, 12.178], [0.771, 5.002, 10.709], [1.788, 12.191, 3.174], [10.174, 13.871, 3.602], [4.101, 9.486, 12.363], [9.089, 6.015, 6.042], [4.598, 1.939, 5.568], [3.157, 7.369, 6.227], [2.897, 2.192, 9.434], [10.2, 8.146, 9.387], [11.363, 7.297, 1.302], [0.229, 5.574, 1.421], [1.234, 7.095, 12.821], [11.477, 4.571, 8.746], [11.079, 9.008, 5.178], [14.185, 12.338, 8.777], [2.02, 14.237, 7.228], [8.914, 14.178, 10.509], [12.66, 11.1, 1.92], [5.075, 0.914, 12.704], [7.464, 8.324, 13.641], [8.533, 10.36, 2.455], [8.836, 1.838, 7.63], [1.888, 8.552, 9.758], [6.576, 12.275, 13.773], [0.312, 2.926, 7.168], [0.972, 10.209, 6.245], [7.12, 10.863, 10.534], [6.927, 3.094, 10.661], [12.423, 4.904, 4.291], [6.089, 6.758, 8.941], [13.525, 14.48, 1.341], [4.736, 3.278, 2.128], [4.859, 11.341, 5.786], [5.651, 5.771, 5.035], [1.335, 8.768, 0.095], [8.286, 5.475, 2.08], [8.132, 2.602, 4.232], [11.397, 2.191, 5.768], [10.53, 13.028, 7.115], [4.6, 10.092, 1.852], [4.618, 5.272, 11.685], [11.016, 1.677, 12.265], [4.368, 6.609, 0.6], [14.123, 8.363, 3.847], [14.401, 11.005, 12.722], [12.872, 7.528, 11.58], [13.736, 13.469, 5.267], [3.434, 12.678, 10.658], [7.52, 8.481, 3.44], [5.88, 14.223, 8.256], [7.776, 1.958, 0.245], [7.804, 9.904, 6.931], [4.417, 10.708, 8.019]], "Sn": [[3.741, 2.909, 11.761], [4.058, 1.041, 3.201], [12.385, 5.029, 11.173], [2.457, 12.18, 5.675], [1.823, 7.404, 2.702], [10.911, 9.4, 2.656], [7.733, 8.724, 9.204], [0.015, 4.998, 5.696], [0.753, 12.656, 10.997]], "Te": [[12.373, 10.543, 9.349], [7.636, 4.774, 8.626], [9.731, 9.522, 13.313], [13.13, 2.947, 12.861], [12.028, 11.545, 11.87]]}}, "run_times": ["melt and quench on a learned NEP in LAMMPS, and an anneal on PET-MAD-S 1.6, 6 runs (100 atoms): 1,240 to 1,311 s each on 4 vCPUs (AMD EPYC).", "r²SCAN+rVV10 relaxation in VASP, 6 runs (100 atoms): 534 to 1,262 s each on 16 vCPUs (AMD EPYC).", "r²SCAN response to a field in VASP, 4 runs (100 atoms): 1,930 to 3,535 s each on 16 vCPUs (AMD EPYC).", "r²SCAN+rVV10 elastic constants in VASP, 6 runs (100 atoms): 931 to 1,303 s each on 16 vCPUs (AMD EPYC).", "HSE06 levels in VASP, 4 runs (100 atoms): 247 to 294 s each on 16 vCPUs (AMD EPYC).", "r²SCAN optical spectrum in VASP, 4 runs (100 atoms): 627 to 743 s each on 16 vCPUs (AMD EPYC).", "r²SCAN+rVV10 force constants in VASP, 3 runs (100 atoms): 628 to 682 s each on 16 vCPUs (AMD EPYC)."]}